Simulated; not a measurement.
{"formula": "Sc2TeSe2", "space_group": "Immm", "property": "infrared spectrum", "method": {"name": "r²SCAN+rVV10, from the harmonic vibrations at Γ and the Born charges, with the response to a field in r²SCAN", "program": "dft", "known_error": "In our tests of r²SCAN on 200 measured infrared and Raman lines of 41 crystals, half of the frequencies were within 1.6% and nine in ten within 7%, soft ones worst, but no intensity was compared with a measurement."}, "notes": ["By symmetry, the optical modes are 2Ag + 2B2g + 2B3g, seen in Raman spectra alone; and 2B1u + 2B2u + 2B3u, seen in infrared spectra alone.", "Only a few kinds of bond are examined in naming a mode's motion, so it may also stretch others.", "The lines are at their harmonic, transverse frequencies. Stability away from Γ wasn't calculated. Intensities are areas, averaged over directions and for a mole of the formula as it's written. A relative one has the largest as 100, and is null where symmetry forbids the line. Brackets give the direction of the field that is absorbed. Only the main shares of the kinetic energy are given.", "The values leave out spin–orbit coupling.", "The remaining notes are on the crystal's structure and ground state.", "Without spin–orbit coupling, a narrow gap in r²SCAN+rVV10 of a compound of Sb, Te, Hg or Tl can be too wide as well as too narrow.", "With spin–orbit coupling a gap in r²SCAN+rVV10 is usually too narrow, so it needn't be nearer the real one than the gap without."], "caution": "Some of these results are doubtful; see the notes after them.", "structure": {"cell": {"a": 3.96, "b": 5.354, "c": 12.522}, "sites": [["Sc", "4i", 0, 0, 0.1687], ["Te", "2b", 0, 0.5, 0.5], ["Se", "4j", 0.5, 0, 0.3142]], "relaxed_in": "r²SCAN+rVV10", "starting_structure": "a calculated one, made by putting other elements into a structure from the Materials Project or the Crystallography Open Database and relaxing it with the learned potential PET-OMat"}, "values": {"infrared_active_lines": 6, "strongest_line_cm-1": 188, "its_intensity_km_per_mol": 1196, "total_intensity_km_per_mol": 3264, "highest_polar_longitudinal_frequency_cm-1": 312, "lines": [{"frequency_cm-1": 53, "symmetry": "B2u (∥ b)", "relative_intensity": 1, "raman_active": false, "kinetic_energy": "Te 66%, Se 19%, Sc 15%"}, {"frequency_cm-1": 109, "symmetry": "B2g", "relative_intensity": null, "raman_active": true, "kinetic_energy": "Se 71%, Sc 29%"}, {"frequency_cm-1": 119, "symmetry": "B3g", "relative_intensity": null, "raman_active": true, "kinetic_energy": "Sc 61%, Se 39%"}, {"frequency_cm-1": 120, "symmetry": "Ag", "relative_intensity": null, "raman_active": true, "kinetic_energy": "Se 90%"}, {"frequency_cm-1": 123, "symmetry": "B3u (∥ a)", "relative_intensity": 2, "raman_active": false, "kinetic_energy": "Te 61%, Se 37%"}, {"frequency_cm-1": 159, "symmetry": "B1u (∥ c)", "relative_intensity": 1, "raman_active": false, "kinetic_energy": "Te 59%, Se 41%"}, {"frequency_cm-1": 184, "symmetry": "B2g", "relative_intensity": null, "raman_active": true, "kinetic_energy": "Sc 71%, Se 29%", "motion": "stretches Sc–Se"}, {"frequency_cm-1": 188, "symmetry": "B3u (∥ a)", "relative_intensity": 100, "raman_active": false, "kinetic_energy": "Sc 74%, Se 21%", "motion": "stretches Sc–Se"}, {"frequency_cm-1": 212, "symmetry": "B1u (∥ c)", "relative_intensity": 71, "raman_active": false, "kinetic_energy": "Sc 76%, Se 17%", "motion": "stretches Sc–Se"}, {"frequency_cm-1": 217, "symmetry": "B2u (∥ b)", "relative_intensity": 97, "raman_active": false, "kinetic_energy": "Sc 61%, Se 39%", "motion": "stretches Sc–Se"}, {"frequency_cm-1": 225, "symmetry": "B3g", "relative_intensity": null, "raman_active": true, "kinetic_energy": "Se 61%, Sc 39%", "motion": "stretches Sc–Se"}, {"frequency_cm-1": 258, "symmetry": "Ag", "relative_intensity": null, "raman_active": true, "kinetic_energy": "Sc 90%", "motion": "stretches Sc–Se"}]}, "ground_state": {"method": "r²SCAN+rVV10", "program": "dft", "energy_above_hull_meV_per_atom": 33, "magnetic_order": "none"}, "notes_on_the_results": {"notes": ["The second strongest line, at 217 cm⁻¹, is 97% as strong as the strongest, so a small error could make them change places.", "The Born charges, as means over directions and each element's atoms, are 4.26 for Sc, −2.92 for Te and −2.80 for Se. A line's dipole needn't follow from the mean Born charges, since their principal values run from −4.21 to −0.68 for Te and from −3.92 to −1.96 for Se."]}, "run_times": {"this_property": ["r²SCAN+rVV10 finite-difference Γ-point phonons with their ground state (5 atoms, 200 k-points): 27 s on 16 vCPUs (AMD EPYC).", "r²SCAN DFPT permittivity and Born charges with their ground state (5 atoms, 200 k-points, further k-points of its own for the field's response): 71 s on 4 vCPUs (Intel Xeon 6975P-C).", "Together these used 12 vCPU-minutes."]}}